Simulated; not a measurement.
{"formula": "SrOsCl6", "space_group": "R-3m", "property": "relaxed structure and formation energy", "method": {"name": "r²SCAN+rVV10", "program": "our DFT code"}, "notes": ["The values with spin–orbit coupling rest on a further run, with no atom moved and the spins started along c. All the others leave it out. In our tests on six compounds, our DFT code and VASP differed by 0.01 eV per atom on average in the coupling's effect on the formation energy.", "The hull is built from a list of measured and predicted phases of these elements, in the same method. Most of those were relaxed by a learned potential and then loosely by DFT, which in a few left the potential's cell as it was.", "In our tests the cohesive energies of 22 transition metals missed by 0.4 eV per atom on average, and a compound carries its elements' errors in proportion.", "The formation energy is relative to fcc Sr (ferromagnetic in r²SCAN+rVV10, unlike the real metal; the moments lower that metal by about 8 meV per Sr atom), hcp Os and Cl₂ molecules.", "Our list of phases has no other structure of this formula, so none was compared.", "Its gap is called direct or indirect in the zone of the magnetic cell, which is twice as large as the crystal's primitive cell and folds its bands.", "Without a U, the gap in r²SCAN+rVV10 of a compound with moments on an open d shell can be several times too narrow.", "With spin–orbit coupling a gap in r²SCAN+rVV10 is usually too narrow, so it needn't be nearer the real one than the gap without.", "The magnetic orders were compared without spin–orbit coupling, which is strong on Os, and can change which is lowest.", "r²SCAN+rVV10 can choose the wrong magnetic order, or give one to a crystal that really has none."], "caution": "Some of these results are doubtful; see the notes after them.", "values": {"formation_energy_eV_per_atom": -1.447, "energy_above_hull_meV_per_atom": 75, "cohesive_energy_eV_per_atom": 3.75, "band_gap_eV": 0.51, "gap_is_direct": false, "least_direct_gap_eV": 0.64, "density_g_per_cm3": 4.15, "volume_Å3_per_atom": 24.51, "magnetic_order": "antiferromagnetic", "kind_of_order_is_decided_in_this_method": true, "net_moment_μB_per_formula_unit": 0.0, "formation_energy_with_spin_orbit_eV_per_atom": -1.434, "band_gap_with_spin_orbit_eV": 0.09, "dimensions_of_bonding": 3, "is_polar": false, "nearest_neighbours_Å": {"Os–Cl": 2.32, "Sr–Cl": 3.17}, "neighbours": {"Sr": "12 Cl (6 at 3.17 and 6 at 3.49 Å)", "Os": "6 Cl at 2.32 Å [OsCl₆ octahedron]", "Cl": "1 Os at 2.32 Å and 2 Sr at 3.17 and 3.49 Å"}, "shortest_distances_of_other_pairs_Å": {"Sr–Os": 3.95}, "lowest_mixture_of_other_formulas": [{"formula": "OsCl4", "space_group": "Cmmm", "share_of_atoms": 0.625, "formation_energy_eV_per_atom": -0.676, "structure_is_from": "the Materials Project"}, {"formula": "SrCl2", "space_group": "Pnma", "share_of_atoms": 0.375, "formation_energy_eV_per_atom": -2.932, "structure_is_by_analogy": true}], "energy_above_that_mixture_meV_per_atom": 75}, "structure": {"cell": {"a": 9.27, "c": 7.905}, "sites": [["Sr", "3a", 0, 0, 0], ["Os", "3b", 0, 0, 0.5], ["Cl", "18h", 0.116, 0.884, 0.6753]], "relaxed_in": "r²SCAN+rVV10", "before_relaxation": {"source": "a calculated one, made by putting other elements into a structure from the Materials Project or the Crystallography Open Database and relaxing it with the learned potential PET-OMat", "space_group": "R-3m", "cell": {"a": 11.789, "c": 7.104}, "sites": [["Sr", "3a", 0, 0, 0], ["Os", "3b", 0, 0, 0.5], ["Cl", "18h", 0.0946, 0.9054, 0.6906]]}}, "notes_on_the_results": {"notes": ["DFT reaches this structure both by itself and after a learned potential has taken the relaxation's first steps. No distortion of lower symmetry was looked for, except any that an order of spins or orbitals brings, so the crystal may be unstable against one.", "The crystal's relaxation moved far from the starting structure.", "Through its 12 Cl, Sr shares faces with 2 Os, edges with 6 Sr, and corners with 6 Os. Through its 6 Cl, Os shares faces with 2 Sr, and corners with 6 Sr.", "The crystal's strongest bonds, judged by their lengths, formed chains before its relaxation, and now form a three-dimensional network. A bond that joins them, Sr–Cl, has shortened from 4.88 to 3.49 Å.", "The SrCl₂ in the mixture lies 9 meV per atom below a measured form, which is in space group Fm-3m (COD 1541509).", "By the formula's charges, its Os has four 5d electrons, and in an octahedron spin–orbit coupling usually leaves such an ion with no moment (J = 0). So the real crystal may well have no moments on Os, and no order of them. In our tests K₂OsBr₆ and Ba₂YIrO₆ kept their moments even with the coupling, though both are really non-magnetic (Warzanowski et al., doi:10.1103/PhysRevB.108.125120, 2023; and Hammerath et al., arXiv:1707.06027, 2017)."], "on_the_method": {"known_error": "On compounds with a large volume per atom in our tests, it missed measured formation enthalpies by 0.06 eV per atom and volumes by 1.7% on average. Its competing phases and elements may have used any of our builds. Put on one zero, their energies agreed within 0.13 meV per atom in nine of ten, but about one magnetic run in fifty ended in another state."}}, "run_times": {"relaxation_and_ground_state": ["Our DFT code, r²SCAN+rVV10 single point, 12 runs: from 6 s (8 atoms, 100 k-points, light settings) to 23 s (8 atoms, 224 k-points, spin-polarised) on 4 vCPUs (Intel Xeon), summing to 2.5 min.", "Our DFT code, r²SCAN+rVV10 single point, 5 runs (16 atoms, spin-polarised, light settings): from 7 s to 14 s (both of those: 64 k-points) on 16 vCPUs (Intel Xeon), summing to 58 s.", "Our DFT code, r²SCAN+rVV10 relaxation, 4 runs (spin-polarised): from 10 s (8 atoms, 176 k-points, 2 steps) to 19 s (16 atoms, 5×5×5 k-mesh, 6 steps) on 16 vCPUs (Intel Xeon), summing to 51 s.", "Our DFT code, r²SCAN+rVV10 relaxation, 2 runs (8 atoms, spin-polarised): 11 s (54 k-points, 2 steps) and 29 s (32 k-points, 9 steps) on 4 vCPUs (Intel Xeon).", "Our DFT code, r²SCAN+rVV10 single point with band energies, 3 runs (16 atoms, spin-polarised): from 7 s (50 k-points, bands at 10 k-points) to 27 s (5×5×5 k-mesh, bands at 30 k-points) on 16 vCPUs, summing to 58 s.", "Our DFT code, r²SCAN+rVV10+SOC single point with band energies, 2 runs (16 atoms, 50 k-points): 41 s (bands at 10 k-points) and 51 s (with a search for the band edges over many further k-points) on 16 vCPUs (Intel Xeon).", "Together these used 82 vCPU-minutes."]}}